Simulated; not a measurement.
{"formula": "Na2MgPb", "space_group": "P6_3/mmc", "property": "Seebeck coefficient against doping and temperature", "of": {"carriers": "electrons"}, "method": {"name": "Boltzmann equation at a constant relaxation time, on r²SCAN's bands with spin–orbit coupling", "program": "The DFT code and BoltzTraP2 26.3.1", "known_error": "In our tests on six undoped semimetals at 300 K, it had the wrong sign in four, and missed the measured coefficients by 9 to 177 μV/K. In later tests with the DFT code on ScAs and WSi₂, whose bands overlap by over 1 eV, it had the right signs, and missed their small coefficients by up to 7 μV/K. Our only test on a doped crystal whose bands overlap by over 0.1 eV in r²SCAN was Cu₃SbSe₄, which is really a semiconductor, and there it missed measured coefficients by up to 340 μV/K. Our checks add no k-points between the lines that a note describes, so a value can occasionally be off by several times what they show, above all where many bands cross near an edge, as in a supercell."}, "notes": ["Each mass is that of one parabolic band with as many electrons and the same conductivity or Seebeck coefficient. Those are of the electrons alone, and count the undoped crystal's own among them.", "The values without an axis are for grains of all orientations side by side.", "While one sign of carrier conducts, the coefficient depends on how the relaxation time changes with energy, and not on its length. The second set of values has scattering in proportion to the density of states, which in doped crystals missed measurements by more, nearly always falling short, and sometimes had the wrong sign. Among undoped semimetals it had the measured sign in CoSi, NbP, NbAs, TaAs and ScAs, but on r²SCAN's bands not in Fe₂VAl.", "Doping only moves the Fermi level in the static crystal's bands, which is crude at 10²¹ per cm³. Phonon drag and polarons are left out, and whether the crystal can be so doped or so heated isn't calculated."], "caution": "Some of these results are doubtful; see the notes after them.", "values": {"net_doping_per_cm3": [1e+18, 1e+19, 1e+20, 1e+21], "seebeck_coefficient_microvolt_per_K": {"300 K": [1, 1, -3, -35], "600 K": [-6, -8, -29, -67], "900 K": [-25, -27, -52, -91]}, "seebeck_coefficient_with_scattering_by_density_of_states_microvolt_per_K": {"300 K": [2, 2, 7, 0], "600 K": [1, 2, 8, -6], "900 K": [-3, -2, 3, -7]}, "seebeck_coefficient_by_axis_microvolt_per_K": {"a": {"300 K": [8, 8, 7, -32], "600 K": [8, 7, -10, -62], "900 K": [-2, -4, -26, -85]}, "c": {"300 K": [-58, -57, -51, -41], "600 K": [-113, -113, -114, -76], "900 K": [-162, -162, -162, -102]}}, "conductivity_over_relaxation_time_1e18_per_ohm_m_s": {"300 K": [19, 19, 19, 73], "600 K": [19, 19, 20, 70], "900 K": [22, 22, 23, 67]}, "conductivity_over_relaxation_time_by_axis_1e18_per_ohm_m_s": {"a": {"300 K": [25, 25, 23, 74], "600 K": [26, 25, 25, 71], "900 K": [28, 28, 29, 68]}, "c": {"300 K": [5.9, 6.2, 9.9, 72], "600 K": [7.0, 7.3, 11, 69], "900 K": [9.3, 9.7, 13, 66]}}, "undoped_seebeck_coefficient_microvolt_per_K": {"300 K": 1, "600 K": -6, "900 K": -24}, "undoped_seebeck_coefficient_with_scattering_by_density_of_states_microvolt_per_K": {"300 K": 2, "600 K": 1, "900 K": -3}, "undoped_seebeck_coefficient_by_axis_microvolt_per_K": {"a": {"300 K": 8, "600 K": 8, "900 K": -2}, "c": {"300 K": -58, "600 K": -113, "900 K": -162}}, "undoped_conductivity_over_relaxation_time_1e18_per_ohm_m_s": {"300 K": 19, "600 K": 19, "900 K": 22}, "undoped_conductivity_over_relaxation_time_by_axis_1e18_per_ohm_m_s": {"a": {"300 K": 25, "600 K": 26, "900 K": 28}, "c": {"300 K": 5.9, "600 K": 7.0, "900 K": 9.3}}, "undoped_carriers_of_each_sign_per_cm3": {"300 K": 6.5e+19, "600 K": 8.1e+19, "900 K": 1.1e+20}, "fermi_level_above_the_conduction_band_bottom_eV": {"300 K": [0.14, 0.14, 0.21, 0.48], "600 K": [0.14, 0.14, 0.2, 0.47], "900 K": [0.13, 0.14, 0.18, 0.45]}, "conductivity_mass_in_electron_masses": {"300 K": [0.29, 0.29, 0.31, 0.38], "600 K": [0.3, 0.31, 0.32, 0.4], "900 K": [0.33, 0.33, 0.34, 0.43]}, "seebeck_mass_in_electron_masses": {"300 K": [0.41, 0.42, 0.45, 1.2], "600 K": [0.5, 0.51, 0.59, 1.2], "900 K": [0.67, 0.67, 0.74, 1.1]}, "highest_power_factor_over_relaxation_time_1e10_W_per_m_K2_s": {"300 K": 10, "600 K": 31, "900 K": 55}, "doping_at_that_power_factor_per_cm3": {"300 K": 6e+20, "600 K": 8e+20, "900 K": 1e+21}, "seebeck_coefficient_at_that_power_factor_microvolt_per_K": {"300 K": -47, "600 K": -72, "900 K": -91}, "with_a_coefficient_of_at_least_100_microvolt_per_K": {"highest_power_factor_over_relaxation_time_1e10_W_per_m_K2_s": {"900 K": 48}, "doping_at_that_power_factor_per_cm3": {"900 K": 6e+20}, "seebeck_coefficient_at_that_power_factor_microvolt_per_K": {"900 K": -100}}, "overlap_of_these_bands_eV": 0.3}, "structure": {"cell": {"a": 5.094, "c": 10.13}, "sites": [["Na", "4f", "1/3", "2/3", 0.5803], ["Mg", "2b", 0, 0, 0.25], ["Pb", "2c", "1/3", "2/3", 0.25]], "relaxed_in": "r²SCAN", "starting_structure": "a measured one from the Crystallography Open Database"}, "ground_state": {"method": "r²SCAN", "program": "dft", "energy_above_hull_meV_per_atom": 0, "magnetic_order": "none"}, "notes_on_the_results": {"notes": ["The undoped crystal's own electrons and holes change the coefficient by 10 μV/K or more up to 10²⁰ per cm³ at 300 K, up to 10²⁰ at 600 K and up to 10²⁰ at 900 K, and the second set's often at heavier doping and lower temperature too. Those values, of which some even have their sign reversed, hang on the overlap, and on giving electrons and holes the same relaxation time. r²SCAN can close a real gap. HSE06 gives these bands no gap.", "The bands have an overlap of 0.30 eV, against a gap or overlap of under 0.05 eV without spin–orbit coupling. A narrow gap or an overlap can change much with the method, and these results with it.", "Within 0.3 eV of their bottom, the conduction bands have minima at K (2 valleys) and at a point near k = (0.5, 0, 0.36) (6 valleys, 0.30 eV higher). Here k is in the reciprocal axes of the conventional cell. Valleys with a barrier of under 15 meV between them count as one. Where two bands cross, the interpolation can make the crossing look like a valley.", "The sums count the calculated bands' states within 1.2 eV of the band edges, with BoltzTraP2's limit on the Fermi function's argument (fd._FD_XMAX) set to 60. For the second set, our script finds the mean squared velocity at each energy in bins of 0.005 meV, on up to eight randomly shifted k-meshes.", "BoltzTraP2 interpolated the bands from 652 k-points that symmetry leaves distinct, and misses further points near the edges by about 2 meV. The crystal's lattice planes lie up to 10.1 Å apart, so each k-point near a band edge was put on a line of 16 across the zone, at right angles to those planes. As a check, the sums were repeated with lines of half as many, and with a Fourier series that is smoother from one line to the next, and on a coarser mesh of the interpolated bands, each time with other random shifts. That changes the given tables of Seebeck coefficients and conductivities by 3% or less, with a coefficient's size taken as at least 86 μV/K and at most 500.", "If the real crystal has a gap, even HSE06 may leave it too narrow or closed, since the structure was relaxed without one, which can move the bonds that set it.", "The undoped values hang on the overlap, and the coefficient above all on the assumption that electrons and holes have the same relaxation time. At 600 K the two sets disagree even in its sign, so the bands alone don't settle it.", "The highest power factor is sought among the dopings of 10¹⁷ to 10²¹ per cm³ that give the coefficient the carriers' own sign, and leave the Fermi level within 0.5 eV of the overlap. At 900 K it is still rising at one of those limits. At 300, 600 and 900 K its coefficient is under 100 μV/K in size, so the carriers' own conduction of heat would leave a poor thermoelectric.", "The remaining notes are on the crystal's structure and ground state.", "An estimate puts this formula's other structure higher. It rests on a stored DFT result in the DFT code's r²SCAN+rVV10, shifted by a fit to the scale of the DFT code's r²SCAN. Only the shift depends on a structure that a learned potential relaxed.", "The ground state's bands, in r²SCAN, touch or overlap only slightly, and that functional can close a real gap."]}, "run_times": {"this_property": ["r²SCAN+SOC single point with band energies, 4 runs (8 atoms, 256 k-points): from 9 s (bands at 30 k-points) to 21 s (bands at 137 k-points) on 16 vCPUs (AMD EPYC), summing to 61 s.", "r²SCAN+SOC single point with band energies, 2 runs (8 atoms, 256 k-points, bands at 185 k-points): 79 s to 3.1 min each on 4 vCPUs (Intel Xeon).", "BoltzTraP2, band interpolation and Boltzmann transport, 4 runs (8 atoms, 7 bands): from 21 s to 45 s (both of those: 652 irreducible k-points) on 4 vCPUs (AMD EPYC), summing to 2.2 min.", "BoltzTraP2, band interpolation and search for valleys (8 atoms, 7 bands, 288 irreducible k-points): 10 s on 4 vCPUs (AMD EPYC).", "Together these used 43 vCPU-minutes."]}}